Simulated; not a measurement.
{"formula": "LaAg3Al2", "space_group": "P6/mmm", "property": "surface energy and work function", "of": {"face": "(1 0 -1 0)", "terminations": ["half a plane of Al, with 2 Ag at 0.83 Å beneath it as cut", "half a plane of Al, with LaAg at 1.66 Å beneath it as cut"]}, "method": {"name": "r²SCAN on a slab", "program": "dft", "known_error": "In our r²SCAN tests, work functions were 0.2 eV too low on average and up to 0.7 (37 faces of 16 crystals), and five elements' mean surface energies within 21% of measurement; compounds' are untested."}, "notes": ["The surface stress is rough: in our test on one face of a metal, it went from 0.8 to 1.9 N/m with the mesh and the thickness.", "The cut leaves half of one plane on each side, and a face that ends in a whole plane can have very different values.", "The cut breaks 16.4 La–Ag (3.57 Å), 12.3 Ag–Al (2.69 Å), 10.2 La–Al (3.32 Å) and 8.2 Ag–Ag (2.88 Å) bonds per nm², for the two new faces together.", "The slab's two sides differ, so its energy and stress are their means, and any pair of numbers is in the order of the terminations.", "The slab is bare and stoichiometric. A learned potential (PET-OMat) chose its cut and starting positions, from which r²SCAN relaxed it, with its middle held. A reconstruction may have been missed, and no other thickness was tried.", "The remaining notes are on the crystal's structure and ground state.", "A real form can lie above another if it is made at high pressure or temperature. DFT can also misrank two forms, as r²SCAN puts rutile above anatase, and hcp Co above bcc."], "structure": {"cell": {"a": 5.754, "c": 4.239}, "sites": [["La", "1a", 0, 0, 0], ["Ag", "3g", 0.5, 0, 0.5], ["Al", "2c", "1/3", "2/3", 0]], "relaxed_in": "r²SCAN", "starting_structure": "a calculated one from the Materials Project", "slab": {"atoms": 36, "thickness_A": 14.9, "surface_cell": {"a": 7.15, "b": 7.15, "gamma": 72.8}}}, "values": {"mean_surface_energy_J_per_m2": 1.18, "work_function_eV": [4.26, 3.74], "mean_tensile_surface_stress_averaged_over_directions_N_per_m": 0.6, "outer_atoms_move_out_from_slab_middle_A": [{"Al": -0.23}, {"Al": -0.49}]}, "ground_state": {"method": "r²SCAN", "program": "dft", "energy_above_hull_meV_per_atom": 85, "magnetic_order": "none"}, "notes_on_the_results": {"notes": ["Another cut of this face gives 1.19 J/m², as the mean of its two sides.", "Another cut of this face gives 1.23 J/m².", "The remaining notes are on the crystal's structure and ground state.", "The crystal lies 85 meV per atom above another structure of this formula, one from the Materials Project in space group Cmmm."]}, "run_times": {"this_property": ["The learned potential PET-OMat, first guess at the structure, which DFT may not use (6 atoms): 10 s on 4 vCPUs (AMD EPYC).", "The learned potential PET-OMat, screening and relaxations of candidate slabs, 3 runs (at most 112 atoms): from 31 s (1 face) to 4.1 min (12 faces) on 16 vCPUs, summing to 5.4 min.", "r²SCAN relaxation in a fixed cell, 7 runs (cell with vacuum): from 20 s (24 atoms, 49 k-points, 6 steps) to 2.8 min (60 atoms, 18 k-points, 5 steps) on 16 vCPUs (AMD EPYC), summing to 8.9 min.", "r²SCAN single point, 10 runs: from 17 s (24 atoms, 100 k-points, cell with vacuum) to 2.2 min (60 atoms, 32 k-points, cell with vacuum) on 16 vCPUs (AMD EPYC), summing to 9.3 min.", "r²SCAN single point, 3 runs (6 atoms): from 17 s (1,600 k-points) to 47 s (1,792 k-points) on 4 vCPUs (AMD EPYC), summing to 1.8 min.", "Together these used 6.4 vCPU-hours.", "These runs were for 7 cuts of its faces together."]}}